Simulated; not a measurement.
{"formula": "GdNbO4", "space_group": "P2/c", "property": "altermagnetism and spin splitting", "method": {"name": "r²SCAN", "program": "dft", "known_error": "Its classing of a given order agreed with a second analysis for all 137 antiferromagnets in our tests, so it is as sure as the calculated order and structure."}, "notes": ["These values belong to the calculated collinear order, which may well not be the real one, and another order would have others.", "The remaining notes are on the crystal's structure and ground state.", "In a wide-gap oxide of Ti, V, Nb, Ta, Mo or W, the gap in r²SCAN is typically 0 to 15% below the measured edge of absorption, by our tests.", "r²SCAN can choose the wrong magnetic order, or give one to a crystal that really has none."], "values": {"is_altermagnet": false, "largest_spin_moment_within_a_sphere_μB": 6.88}, "structure": {"cell": {"a": 5.154, "b": 5.495, "c": 5.363, "beta": 95.86}, "sites": [["Gd", "2e", 0, 0.2404, 0.25], ["Nb", "2f", 0.5, 0.6999, 0.25], ["O", "4g", 0.2555, 0.0836, 0.5995], ["O", "4g", 0.2668, 0.4397, 0.9811]], "relaxed_in": "r²SCAN", "starting_structure": "a calculated one from the Alexandria database"}, "ground_state": {"method": "r²SCAN", "program": "dft", "energy_above_hull_meV_per_atom": 0, "magnetic_order": "antiferromagnetic"}, "notes_on_the_results": {"notes": ["In the calculated order, spins are opposed in all of the Gd–Gd pairs at 3.76 Å and in all at 3.92 Å. The real crystal's pattern can be another.", "It isn't an altermagnet, since an inversion takes one spin's atoms to the other's, which makes the two spins' bands the same at every k-point. None of the orders that were searched is one."]}}